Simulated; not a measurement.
{"formula": "Sc", "space_group": "P6_3/mmc", "property": "magnetic ground state among collinear orders", "method": {"name": "r²SCAN", "program": "dft", "known_error": "On metals with no moment on V to Ni or in an f shell in our tests, it told rightly whether a magnet has a net moment or is an antiferromagnet in 4 of 7, gave moments to 7 of 18 that have no magnetic order, and made weak magnets' moments several times too large. Its competing phases and elements may have used any of our builds. Put on one zero, their energies agreed within 0.13 meV per atom in nine of ten, but about one magnetic run in fifty ended in another state."}, "notes": ["The moments are spins alone, and a site's is that within a sphere whose radius is about 0.4 of its atom's shortest bond.", "A label such as Sc2 counts that element's sites, in the structure's order.", "A crystal with this formula and space group has been made, but this one began from another, predicted structure, and needn't have the same arrangement of atoms.", "r²SCAN can give a metal moments that are too large, or that the real one lacks, and can choose the wrong order."], "caution": "Some of these results are doubtful; see the notes after them.", "structure": {"cell": {"a": 3.28, "c": 10.751}, "sites": [["Sc", "2a", 0, 0, 0], ["Sc", "2c", "1/3", "2/3", 0.25]], "relaxed_in": "r²SCAN", "starting_structure": "a calculated one from the Alexandria database"}, "values": {"magnetic_order": "antiferromagnetic", "kind_of_order_is_decided_in_this_method": true, "net_moment_μB_per_formula_unit": 0.0, "site_moments_μB": {"Sc2": [0.48, -0.48]}, "list_of_orders": [{"order": "the ground state's order (spins opposed in none of the Sc2–Sc2 pairs at 3.29 Å and half at 5.70 Å)", "energy_meV_per_magnetic_atom": -1.2}, {"order": "parallel spins (0.5 μB on Sc)", "energy_meV_per_magnetic_atom": 0}, {"order": "spins opposed in 2/3 of the Sc2–Sc2 pairs at 3.29 Å and half at 5.70 Å (0.2 μB on only half of the Sc)", "energy_meV_per_magnetic_atom": 40}]}, "ground_state": {"method": "r²SCAN", "program": "dft", "energy_above_hull_meV_per_atom": 34}, "notes_on_the_results": {"notes": ["By their coarse meshes of k-points, the list's energies can be several meV off.", "Another structure of this formula, a measured one (COD 9011704) in space group P6_3/mmc too but with its atoms arranged differently, lies 34 meV per atom below the crystal.", "Spins are parallel out to 5.68 Å, and opposed in all of the Sc2–Sc2 pairs at 5.70 Å and in none at 6.56 Å. The spins form alternating (001) layers, 5.4 Å apart.", "This is the lowest state found from eight collinear starts. The list's distances and energies, per magnetic atom, are from rougher runs with fewer k-points, on the structure relaxed from parallel spins. With the two compared states relaxed and with the full k-points, this state lies 4.1 meV per magnetic atom below parallel spins. The list leaves out further states, from +49 up. The atoms that count as magnetic here are half of the Sc."]}}